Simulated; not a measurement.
{"material": "amorphous In₁₈Ge₁₀Se₇₂", "family": "infrared chalcogenide glasses", "design": {"base": "Se", "second": "In", "second_percent": 18, "third": "Ge", "third_percent": 10, "fourth": null, "fourth_percent": 0}, "nominal_atomic_percent": {"Ge": 10.0, "In": 18.0, "Se": 72.0}, "method": "One cell of this glass, which learned potentials quenched from the melt and DFT then relaxed. One cell's values scatter about the glass's. The melts were cooled under a load, which was chosen to bring six trial glasses near their measured densities. So fast a quench leaves more disorder than a real glass has, and the composition may really crystallise or unmix. VASP then calculated the cells in r²SCAN+rVV10 at one k-point, without spin. A cell counts as relaxed if no force is over 0.15 eV/Å. A learned potential proposes how the ions follow a strain or a field, and directions in which it slides are pinned. That can leave one cell's modulus a fifth too high. The moduli are Voigt's averages, an upper bound. Neighbours are counted within 0.4 Å of the sum of their covalent radii but not across four-membered rings, and their means are over the atoms. The mean bond length averages each kind of bond's median. The formation energy is from the elements' crystals and molecules, whose runs had their own cutoff and k-meshes, with no correction. The electrons' responses are plain r²SCAN's. The spectrum is of independent electrons on a finer mesh, with the empty bands raised by HSE06's shift. Tauc's line is fitted where α is 100,000 to 400,000 per cm. The index is at 1550 nm, from that spectrum alone. The index leaves out the defects' absorption, below the Tauc gap or under 0.25 eV in r²SCAN. A nearly gapless cell's index can be a fifth from the others'.", "check_against_measurements": {"summary": "Against measurements on chalcogenide films and glasses, this method's mean error, and its root-mean-square error in a change, were: density 3% low and 4% (32 cases, and 1 with no value); Young's modulus 14% low and 20% (32 cases); index 7% high and 11% (18 cases); dielectric constant κ 4% high and 24% (8 cases, and 2 with no value); Tauc gap 22% low and 29% (27 cases). Over amorphous materials of all sorts, they were 1% high and 2% for 50 bond lengths, and 1% high and 13% for 53 coordination numbers. Between like materials the Tauc gap did no better than predicting no change. There were too few cases to judge dielectric constant κ. No formation energy or thermal conductivity was compared.", "properties": {"density": {"bar": "met", "least_change_taken_as_resolved": "10%"}, "Young's modulus": {"bar": "missed, with an error in a change of 20%, against a bar of 13% and 44% for predicting no change", "least_change_taken_as_resolved": "22%"}, "refractive index": {"bar": "missed, with an error in a change of 11%, against a bar of 3.5% and 22% for predicting no change", "least_change_taken_as_resolved": "13%"}, "mean bond length": {"bar": "missed, with an error in a change of 2.7% among films, against a bar of 2% and 22% for predicting no change", "least_change_taken_as_resolved": "4%"}, "mean coordination number": {"bar": "missed, with an error in a change of 13% (15% among films), against a bar of 10% and 69% for predicting no change", "least_change_taken_as_resolved": "17%"}}, "failed": {"Tauc gap, between like materials": "an error in a change of 29%, against a bar of 9% and 24% for predicting no change"}}, "atoms_in_the_cell": {"Ge": 10, "In": 18, "Se": 72}, "density_g_per_cm3": 4.764, "youngs_modulus_gpa": 19.468, "mean_coordination": 2.84, "mean_bond_length_angstrom": 2.533, "formation_energy_ev_per_atom": -0.291, "bulk_modulus_gpa": 17.078, "shear_modulus_gpa": 7.43, "failures": [], "structure_from_the_learned_potential": {"cubic_cell_side_angstrom": 14.26, "positions_angstrom": {"Ge": [[2.664, 7.709, 11.828], [5.175, 5.898, 3.646], [11.932, 2.401, 4.229], [7.628, 4.925, 12.847], [13.282, 3.359, 1.024], [3.869, 13.224, 1.145], [0.236, 0.678, 10.136], [5.852, 10.381, 8.262], [5.636, 13.949, 7.007], [13.897, 9.27, 5.566]], "In": [[6.266, 1.756, 13.962], [11.22, 3.458, 12.415], [11.621, 11.149, 0.011], [12.177, 0.318, 6.792], [13.504, 7.713, 2.717], [8.046, 0.403, 10.384], [2.16, 3.998, 2.859], [6.86, 14.173, 3.35], [8.934, 1.954, 6.181], [11.368, 13.915, 11.162], [2.536, 7.88, 4.666], [0.96, 11.544, 13.429], [1.117, 0.726, 3.291], [8.961, 11.297, 11.972], [4.51, 6.601, 0.337], [4.277, 0.448, 11.259], [10.287, 7.666, 14.083], [2.679, 11.151, 7.014]], "Se": [[0.989, 3.179, 7.652], [13.068, 13.423, 8.943], [6.263, 11.696, 3.277], [6.53, 3.726, 11.022], [1.279, 8.679, 7.125], [9.163, 0.604, 2.368], [6.55, 10.518, 11.688], [7.051, 12.052, 6.992], [2.313, 12.722, 2.806], [9.74, 10.255, 7.098], [4.946, 7.978, 2.522], [1.157, 2.266, 1.005], [12.806, 0.216, 3.947], [9.575, 2.608, 3.558], [0.839, 9.749, 3.567], [4.895, 1.03, 1.816], [10.741, 9.548, 3.527], [13.73, 0.164, 12.273], [12.683, 8.567, 0.474], [12.491, 7.45, 5.083], [3.844, 5.759, 5.545], [9.619, 10.889, 1.881], [5.948, 1.105, 8.954], [12.05, 2.908, 6.519], [4.609, 3.026, 12.251], [6.663, 7.018, 13.173], [9.781, 13.84, 6.356], [7.189, 9.215, 9.842], [8.137, 3.9, 7.671], [6.379, 1.381, 5.432], [10.074, 5.95, 1.864], [3.949, 7.201, 9.84], [5.624, 11.628, 1.012], [12.879, 11.327, 6.13], [6.563, 13.912, 12.441], [0.435, 8.437, 11.351], [8.154, 7.037, 2.672], [0.655, 10.733, 10.981], [13.072, 4.185, 3.262], [7.404, 5.471, 4.312], [2.273, 6.02, 8.769], [11.309, 5.688, 8.355], [9.482, 12.579, 9.725], [13.567, 12.493, 0.871], [9.498, 5.614, 6.863], [2.33, 2.397, 4.812], [13.329, 5.385, 14.107], [13.608, 4.391, 11.936], [10.212, 1.948, 10.457], [2.432, 0.248, 9.442], [4.297, 9.87, 5.236], [8.312, 9.306, 0.657], [13.75, 2.87, 9.479], [9.781, 5.68, 12.101], [11.578, 9.314, 8.262], [0.644, 12.539, 6.104], [3.908, 11.116, 9.31], [9.126, 9.036, 5.152], [11.501, 2.045, 0.323], [2.936, 3.705, 8.786], [3.58, 13.606, 6.083], [5.522, 8.571, 6.763], [2.512, 5.815, 13.187], [4.655, 4.337, 1.912], [10.802, 7.579, 9.631], [10.005, 13.207, 13.429], [10.94, 9.634, 12.163], [1.535, 6.471, 2.539], [3.852, 9.362, 13.133], [2.16, 9.64, 0.463], [8.068, 3.413, 0.327], [2.799, 13.606, 13.33]]}}, "structure_relaxed_by_dft": {"cubic_cell_side_angstrom": 14.351, "positions_angstrom": {"Ge": [[2.436, 7.815, 11.979], [5.216, 5.85, 3.643], [12.026, 2.407, 3.958], [7.583, 4.859, 12.939], [13.323, 3.638, 0.812], [3.885, 13.372, 1.182], [0.207, 0.465, 10.31], [6.171, 10.413, 8.457], [5.693, 13.947, 7.053], [14.153, 9.692, 5.782]], "In": [[6.231, 1.631, 14.02], [11.213, 3.564, 12.274], [11.702, 11.09, 0.192], [12.499, 0.12, 6.923], [13.788, 7.852, 3.003], [8.098, 0.319, 10.466], [2.064, 4.123, 2.741], [6.909, 14.243, 3.412], [9.358, 1.866, 6.258], [11.432, 13.91, 11.341], [2.907, 7.974, 4.134], [0.961, 11.918, 13.494], [0.893, 0.861, 2.897], [9.04, 11.312, 12.206], [4.367, 6.685, 0.276], [4.393, 0.266, 11.214], [10.275, 7.664, 14.156], [2.981, 11.35, 7.36]], "Se": [[1.342, 3.139, 7.902], [13.109, 13.253, 9.214], [6.159, 11.769, 3.374], [6.419, 3.765, 11.092], [0.92, 9.825, 7.826], [9.189, 0.571, 2.347], [6.752, 10.184, 11.95], [7.128, 12.055, 6.963], [2.272, 12.981, 2.808], [9.796, 10.261, 7.266], [5.124, 8.012, 2.574], [1.137, 2.553, 0.72], [12.656, 0.446, 2.893], [9.574, 2.568, 3.574], [1.139, 9.888, 3.8], [4.948, 1.056, 1.888], [10.749, 9.366, 3.699], [13.761, 0.246, 12.501], [12.605, 8.543, 0.848], [13.057, 7.605, 5.474], [3.719, 5.842, 5.451], [9.643, 10.809, 2.109], [5.983, 1.021, 9.014], [12.284, 2.708, 6.302], [4.569, 2.854, 12.297], [6.704, 6.956, 13.456], [10.074, 13.792, 6.424], [7.583, 9.234, 9.973], [8.395, 3.864, 7.614], [6.571, 1.283, 5.585], [9.955, 5.704, 1.663], [3.514, 7.85, 9.812], [5.615, 11.725, 1.089], [12.745, 11.571, 5.279], [6.626, 13.852, 12.52], [0.199, 8.591, 11.923], [8.304, 6.899, 2.736], [0.566, 10.794, 11.195], [13.026, 4.4, 3.083], [7.427, 5.361, 4.354], [1.98, 6.468, 8.793], [11.605, 5.696, 8.34], [9.501, 12.535, 9.904], [13.734, 12.268, 1.157], [9.802, 5.57, 6.835], [1.965, 2.449, 4.642], [13.378, 5.608, 13.847], [13.634, 4.391, 11.785], [10.286, 1.832, 10.463], [2.345, 14.132, 9.658], [4.407, 9.866, 5.585], [8.341, 9.303, 0.815], [13.901, 2.605, 9.361], [9.657, 5.733, 12.07], [11.731, 9.436, 8.342], [0.088, 13.19, 5.662], [4.366, 11.352, 9.61], [9.226, 8.914, 5.445], [11.478, 2.347, 0.203], [2.898, 4.272, 9.172], [3.522, 13.665, 6.246], [5.558, 8.522, 7.12], [2.649, 5.686, 12.914], [4.616, 4.419, 1.822], [11.078, 7.583, 9.627], [10.144, 13.194, 13.669], [11.063, 9.605, 12.377], [1.56, 6.594, 2.114], [3.81, 9.264, 13.415], [2.213, 10.026, 0.587], [8.131, 3.237, 0.198], [2.857, 13.868, 13.46]]}}, "run_times": ["melt and quench on a learned NEP in LAMMPS, and an anneal on PET-MAD-S 1.6, 6 runs (100 atoms): 680 to 1,076 s each on 4 vCPUs (AMD EPYC, Intel Xeon).", "r²SCAN+rVV10 relaxation in VASP, 6 runs (100 atoms): 520 to 1,828 s each on 16 vCPUs (AMD EPYC).", "r²SCAN response to a field in VASP, 3 runs (100 atoms): 3,188 to 5,350 s each on 16 vCPUs (AMD EPYC).", "r²SCAN+rVV10 force constants in VASP, 3 runs (100 atoms): 714 to 812 s each on 16 vCPUs (AMD EPYC).", "r²SCAN+rVV10 elastic constants in VASP, 6 runs (100 atoms): 1,041 to 3,039 s each on 16 vCPUs (AMD EPYC, Intel Xeon).", "HSE06 levels in VASP, 4 runs (100 atoms): 271 to 1,535 s each on 16 vCPUs (AMD EPYC).", "r²SCAN optical spectrum in VASP, 4 runs (100 atoms): 386 to 1,457 s each on 16 vCPUs (AMD EPYC, Intel Xeon).", "r²SCAN response to a field in VASP, with no result: 337 s on 16 vCPUs (AMD EPYC)."]}